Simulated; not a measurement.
{"formula": "Mg2Rh2As", "space_group": "P4/mbm", "property": "plasma frequency and Fermi velocity", "method": {"name": "r²SCAN", "program": "The DFT code and BoltzTraP2 26.3.1", "known_error": "In our tests on 28 metals, its plasma frequencies missed the measured ones by 13% in the median and were mostly too high, most of all in the magnets Fe and FeSn, at 1.7 and 2.6 times the measured."}, "notes": ["BoltzTraP2 interpolated the bands from 2040 irreducible k-points. The sums over the Fermi surface are at 300 K, without spin–orbit coupling. The plasma frequency is Drude's, unscreened. All electrons are taken to have one mean free path λ, which isn't calculated. Correlations that make electrons heavier are left out."], "structure": {"cell": {"a": 6.269, "c": 4.219}, "sites": [["Mg", "4g", 0.1606, 0.6606, 0], ["Rh", "4h", 0.3467, 0.8467, 0.5], ["As", "2b", 0, 0, 0.5]], "relaxed_in": "r²SCAN", "starting_structure": "a calculated one from the Alexandria database"}, "values": {"plasma_frequency_eV": 4.45, "rms_fermi_velocity_1e5_m_per_s": 5.35, "resistivity_times_mean_free_path_1e-16_ohm_m2": 13.9, "lowest_plasma_frequency_eV": 4.0, "highest_plasma_frequency_eV": 5.25, "resistivity_times_mean_free_path_along_best_axis_1e-16_ohm_m2": 11.3, "resistivity_times_mean_free_path_along_worst_axis_1e-16_ohm_m2": 15.7}, "ground_state": {"method": "r²SCAN", "program": "dft", "energy_above_hull_meV_per_atom": 109, "magnetic_order": "none"}, "notes_on_the_results": {"notes": ["The plasma frequency is 4.00 eV in the ab plane and 5.25 along c, with a root mean square of 4.45. On their own k-mesh, these sums have 0.44 states per eV and atom at the Fermi level.", "The resistivity times λ is 15.7 × 10⁻¹⁶ Ω m² in the ab plane and 11.3 along c, with a harmonic mean of 13.9."]}, "run_times": {"this_property": ["r²SCAN single point with band energies (10 atoms, 300 k-points, bands at 58 k-points): 11 s on 4 vCPUs (AMD EPYC).", "r²SCAN single point with band energies, 9 runs (10 atoms, 300 k-points): from 7 s (bands at 135 k-points) to 28 s (bands at 315 k-points) on 16 vCPUs, summing to 2.2 min.", "BoltzTraP2, band interpolation and Boltzmann transport, 5 runs (10 atoms, 6 bands): from 3 s (58 irreducible k-points) to 29 s (2,040 irreducible k-points) on 4 vCPUs (Intel Xeon), summing to 47 s.", "Together these used 40 vCPU-minutes."]}}